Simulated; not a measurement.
{"formula": "RbTl2UBr6", "space_group": "R3", "property": "effective masses", "method": {"name": "r²SCAN+U without spin–orbit coupling or phonons, as the bare bands' conductivity masses, averaged over each edge's carriers at 300 K", "program": "The DFT code and BoltzTraP2 26.3.1"}, "notes": ["A carrier's mass is the harmonic mean over directions.", "The distance to the next band is the least at one k-point, among the states within 0.1 eV of the edge.", "A density-of-states mass is that of one band with both spins which would hold as many carriers.", "The moments are held in their order, which a real crystal may have lost at 300 K. Another order, even of nearly the same energy, can halve or double a heavy mass.", "Values are capped at 50 mₑ. A heavier mass is only rough, and the interpolation's noise can make it far too light.", "These masses can depend strongly on the U, and with the same U two codes differed by a quarter in one of our tests. Real carriers in such a crystal may hop as small polarons, which are left out.", "In reality an actinide's 5f bands are much changed by spin–orbit coupling and by correlation, which are left out, so the figures for any edge that is made of them are only a rough guide.", "Coordinates of k are in the reciprocal axes of the conventional cell.", "The remaining notes are on the crystal's structure and ground state.", "The ground state's moments on uranium are the spins alone, without the orbital moments that spin–orbit coupling brings. The real moments on uranium, and their order, may be quite different, or they may vanish.", "In our tests on UO₂, CeO₂ and CeF₃, the gap in r²SCAN+U was about 1 to 3 eV too narrow (against the measured gaps in Chen and Kaltsoyannis, J. Phys. Chem. C 126, 11426, 2022; Lukens et al., Chemical Science, 2023; and Itoh et al., Journal of Luminescence, 2009).", "With spin–orbit coupling a gap in r²SCAN+U is usually too narrow, so it needn't be nearer the real one than the gap without.", "r²SCAN+U can choose the wrong magnetic order, or give one to a crystal that really has none."], "caution": "Some of these results are doubtful; see the notes after them.", "values": {"electron_mass_mₑ": 2.9, "electron_masses_by_direction_mₑ": {"in the ab plane": 3.4, "along c": 2.2}, "electron_density_of_states_mass_mₑ": 5.1, "effective_density_of_conduction_states_at_300_K_per_cm3": 2.9e+20, "conduction_bottom_at": "zone-boundary point k = (0.5, 0, 0.5)", "distance_to_the_next_conduction_band_of_its_spin_eV": 0.03, "distance_to_the_conduction_bottom_of_the_other_spin_eV": 0.12, "hole_mass_mₑ": "over 50", "hole_masses_by_direction_mₑ": {"in the ab plane": "over 50", "along c": "over 50"}, "hole_density_of_states_mass_mₑ": 17, "effective_density_of_valence_states_at_300_K_per_cm3": 1.8e+21, "valence_top_at": "Γ", "distance_to_the_next_valence_band_of_its_spin_eV": 0.0, "distance_to_the_valence_top_of_the_other_spin_eV": 1.87}, "structure": {"cell": {"a": 8.295, "c": 21.027}, "sites": [["Rb", "3a", 0, 0, 0], ["Tl", "3a", 0, 0, 0.2055], ["Tl", "3a", 0, 0, 0.7176], ["U", "3a", 0, 0, 0.5114], ["Br", "9b", -0.0032, 0.725, 0.6006], ["Br", "9b", 0.0563, 0.3463, 0.1056]], "relaxed_in": "r²SCAN+U (U = 1 eV on uranium)", "starting_structure": "a calculated one from the Alexandria database"}, "ground_state": {"method": "r²SCAN+U", "program": "dft", "energy_above_hull_meV_per_atom": 39, "magnetic_order": "ferromagnetic", "kind_of_order_is_decided_in_this_method": false}, "notes_on_the_results": {"notes": ["Holes, whose edge lies at Γ: 140 mₑ in the ab plane and 220 along c, with a harmonic mean of 160. Their density-of-states mass, that of one band with both spins which would hold as many carriers as all their valleys do, is 17.2 mₑ. At the edge's own wavevector, the next band of its spin lies 0.03 eV lower. Among the states within 0.1 eV of the edge, that vertical distance falls to zero. The other spin's edge lies about 1.87 eV lower.", "HSE06 puts the conduction bottom at zone-boundary point k = (0, 0.5, 1), so the electrons' masses may differ from these.", "The remaining notes are on the crystal's structure and ground state.", "The magnetic order is undecided, since the lowest states are too close to rank with confidence. The spins lie 8.3 Å or more apart and hardly couple, so they would be paramagnetic at all but the lowest temperatures.", "The gap depends on the order: in r²SCAN+U and on the same k-points, another state, with opposed spins and no net moment, has a gap that is 0.08 eV wider."], "on_the_method": {"known_error": "We have no test on magnets or on bands as narrow as its holes', whose masses depend strongly on the functional and the U, and whose real carriers often hop as small polarons."}}, "run_times": {"this_property": ["r²SCAN+U single point with band energies, 5 runs (10 atoms, 128 k-points, spin-polarised): from 20 s (bands at 23 k-points) to 4.8 min (bands at 320 k-points) on 16 vCPUs, summing to 12 min.", "BoltzTraP2, band interpolation and Boltzmann transport (10 atoms, 13 bands, 438 irreducible k-points): 4 s on 4 vCPUs (AMD EPYC).", "Together these used 3.2 vCPU-hours."]}}